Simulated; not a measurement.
{"material": "amorphous Y₀.₉Ge₀.₁O₁.₅₅ on GaN", "family": "amorphous insulators on GaN and silicon carbide", "design": {"channel": "GaN", "host": "Y", "guest": "Ge", "share": 0.1, "nitrogen": 0}, "what": "one periodic stack of amorphous Y₀.₉Ge₀.₁O₁.₅₅ and GaN(0001), with two interfaces", "formula": "Ga120Y36Ge4H18N120O71", "method": "Quenched from the melt with the learned potential PET-MAD, and partly relaxed in r²SCAN with the channel's inner planes held. The barriers use this stack's line-up, HSE06 edges for the channel, and dielectric-dependent PBE0 edges for the vibrating glass. The channel is two mirrored halves, whose backs are capped with hydrogen and face each other across a gap.", "check_against_measurements": {"summary": "Barriers for holes were compared with 18 photoemission values from three groups, mostly of simple oxides on GaN. A change of insulator within one group's values was 0.63 eV off, against 1.03 eV for predicting no change, but among the metal oxides alone it was hardly better than predicting no change. Barriers for electrons failed the same check (1.6 eV off, no better than no change), and oxynitrides, the interface's own dipole and the other properties are unchecked.", "properties": {"barrier for holes": {"bar": "missed, with an error in a change of 0.63 eV, where 0.5 was allowed and predicting no change gives 1.03", "least_change_taken_as_resolved": "0.65 eV"}}, "failed": {"barrier for electrons": "an error in a change of 1.63 eV, against a bar of 0.50 and 1.60 for predicting no change"}}, "known_limit": "Against 12 measured cases on GaN and SiC, ten of this method's conduction edges were within about 0.8 eV, as often high as low. MgO's was about 3 eV too low, and that of an oxide of Al and Ti 1.5 eV too high. So a change in the barrier for electrons between insulators was no better than predicting none.", "caveats": ["By our own rule, a cell is partly crystallised if its cations' strongest Bragg peak is over half a perfect crystal's. Glassy ones have 0.15 to 0.4 of it, and some lie between.", "The hybrid's gaps of these glasses can miss those of real films by about 2 eV either way. Silica's is 9.9 eV against a measured 8.9 (Afanas'ev and Stesmans, 2000), and MgO's barriers on GaN are 2.3 eV for holes and 0.1 for electrons, against a measured 1.2 and 2.8 (Supardan and colleagues, 2019)."], "quench_ps": 13.8, "partly_crystallised": false, "strongest_bragg_peak_of_the_cations": 0.334, "barriers_ev": {"electrons": 1.485, "holes": 1.028}, "r2scan_gap_at_one_k_point_ev": 2.358, "largest_force_left_ev_angstrom": 0.09, "structure_from_learned_potential": {"lattice_angstrom": [[9.567, 5.524, 0.0], [-9.567, 5.524, 0.0], [0.0, 0.0, 45.571]], "sites_fractional": [["Ga", 0.9993, 0.4999, 0.6142], ["Ga", 0.1651, 0.8321, 0.6162], ["Ga", 0.9994, 0.0005, 0.6179], ["Ga", 0.1659, 0.3331, 0.6062], ["Ga", 0.3324, 0.6671, 0.6132], ["Ga", 0.3325, 0.1676, 0.6181], ["Ga", 0.5005, 0.4959, 0.6156], ["Ga", 0.6659, 0.8258, 0.616], ["Ga", 0.4981, 0.9973, 0.6178], ["Ga", 0.6673, 0.3265, 0.6165], ["Ga", 0.83, 0.6595, 0.616], ["Ga", 0.8292, 0.1591, 0.6158], ["N", 0.1649, 0.6661, 0.6005], ["N", 0.3317, 0.0, 0.603], ["N", 0.1658, 0.1651, 0.6015], ["N", 0.3344, 0.4998, 0.6006], ["N", 0.5008, 0.8324, 0.6018], ["N", 0.5002, 0.3287, 0.6022], ["N", 0.6648, 0.661, 0.6009], ["N", 0.8327, 0.9953, 0.6018], ["N", 0.6646, 0.1609, 0.6015], ["N", 0.8319, 0.4946, 0.6012], ["N", 0.9981, 0.8324, 0.6029], ["N", 0.9966, 0.3304, 0.6013], ["Ga", 0.1663, 0.6672, 0.5582], ["Ga", 0.3338, 0.0001, 0.5597], ["Ga", 0.1667, 0.1634, 0.558], ["Ga", 0.3361, 0.5021, 0.5573], ["Ga", 0.5014, 0.8348, 0.5589], ["Ga", 0.5003, 0.3323, 0.5593], ["Ga", 0.6669, 0.6664, 0.5586], ["Ga", 0.8334, 0.999, 0.5592], ["Ga", 0.6658, 0.1658, 0.5591], ["Ga", 0.8322, 0.4993, 0.5587], ["Ga", 0.9996, 0.833, 0.5596], ["Ga", 0.997, 0.3327, 0.5576], ["N", 0.0, 0.5, 0.5446], ["N", 0.1667, 0.8333, 0.5446], ["N", 0.0, 0.0, 0.5446], ["N", 0.1667, 0.3333, 0.5446], ["N", 0.3333, 0.6667, 0.5446], ["N", 0.3333, 0.1667, 0.5446], ["N", 0.5, 0.5, 0.5446], ["N", 0.6667, 0.8333, 0.5446], ["N", 0.5, 0.0, 0.5446], ["N", 0.6667, 0.3333, 0.5446], ["N", 0.8333, 0.6667, 0.5446], ["N", 0.8333, 0.1667, 0.5446], ["Ga", 0.0, 0.5, 0.5017], ["Ga", 0.1667, 0.8333, 0.5017], ["Ga", 0.0, 0.0, 0.5017], ["Ga", 0.1667, 0.3333, 0.5017], ["Ga", 0.3333, 0.6667, 0.5017], ["Ga", 0.3333, 0.1667, 0.5017], ["Ga", 0.5, 0.5, 0.5017], ["Ga", 0.6667, 0.8333, 0.5017], ["Ga", 0.5, 0.0, 0.5017], ["Ga", 0.6667, 0.3333, 0.5017], ["Ga", 0.8333, 0.6667, 0.5017], ["Ga", 0.8333, 0.1667, 0.5017], ["N", 0.1667, 0.6667, 0.4877], ["N", 0.3333, 1.0, 0.4877], ["N", 0.1667, 0.1667, 0.4877], ["N", 0.3333, 0.5, 0.4877], ["N", 0.5, 0.8333, 0.4877], ["N", 0.5, 0.3333, 0.4877], ["N", 0.6667, 0.6667, 0.4877], ["N", 0.8333, 1.0, 0.4877], ["N", 0.6667, 0.1667, 0.4877], ["N", 0.8333, 0.5, 0.4877], ["N", 0.0, 0.8333, 0.4877], ["N", 1.0, 0.3333, 0.4877], ["Ga", 0.1667, 0.6667, 0.4447], ["Ga", 0.3333, 1.0, 0.4447], ["Ga", 0.1667, 0.1667, 0.4447], ["Ga", 0.3333, 0.5, 0.4447], ["Ga", 0.5, 0.8333, 0.4447], ["Ga", 0.5, 0.3333, 0.4447], ["Ga", 0.6667, 0.6667, 0.4447], ["Ga", 0.8333, 1.0, 0.4447], ["Ga", 0.6667, 0.1667, 0.4447], ["Ga", 0.8333, 0.5, 0.4447], ["Ga", 0.0, 0.8333, 0.4447], ["Ga", 1.0, 0.3333, 0.4447], ["N", 0.0, 0.5, 0.4307], ["N", 0.1667, 0.8333, 0.4307], ["N", 0.0, 0.0, 0.4307], ["N", 0.1667, 0.3333, 0.4307], ["N", 0.3333, 0.6667, 0.4307], ["N", 0.3333, 0.1667, 0.4307], ["N", 0.5, 0.5, 0.4307], ["N", 0.6667, 0.8333, 0.4307], ["N", 0.5, 0.0, 0.4307], ["N", 0.6667, 0.3333, 0.4307], ["N", 0.8333, 0.6667, 0.4307], ["N", 0.8333, 0.1667, 0.4307], ["Ga", 0.0, 0.5, 0.3877], ["Ga", 0.1667, 0.8333, 0.3877], ["Ga", 0.0, 0.0, 0.3877], ["Ga", 0.1667, 0.3333, 0.3877], ["Ga", 0.3333, 0.6667, 0.3877], ["Ga", 0.3333, 0.1667, 0.3877], ["Ga", 0.5, 0.5, 0.3877], ["Ga", 0.6667, 0.8333, 0.3877], ["Ga", 0.5, 0.0, 0.3877], ["Ga", 0.6667, 0.3333, 0.3877], ["Ga", 0.8333, 0.6667, 0.3877], ["Ga", 0.8333, 0.1667, 0.3877], ["N", 0.1667, 0.6667, 0.3737], ["N", 0.3333, 1.0, 0.3737], ["N", 0.1667, 0.1667, 0.3737], ["N", 0.3333, 0.5, 0.3737], ["N", 0.5, 0.8333, 0.3737], ["N", 0.5, 0.3333, 0.3737], ["N", 0.6667, 0.6667, 0.3737], ["N", 0.8333, 1.0, 0.3737], ["N", 0.6667, 0.1667, 0.3737], ["N", 0.8333, 0.5, 0.3737], ["N", 0.0, 0.8333, 0.3737], ["N", 1.0, 0.3333, 0.3737], ["H", 0.3333, 1.0, 0.3513], ["H", 0.1667, 0.1667, 0.3513], ["H", 0.3333, 0.5, 0.3513], ["H", 0.5, 0.8333, 0.3513], ["H", 0.6667, 0.6667, 0.3513], ["H", 0.6667, 0.1667, 0.3513], ["H", 0.8333, 0.5, 0.3513], ["H", 0.0, 0.8333, 0.3513], ["H", 1.0, 0.3333, 0.3513], ["Ga", 0.9995, 0.4998, 0.0093], ["Ga", 0.1677, 0.8364, 0.0007], ["Ga", 0.9962, 0.9947, 0.9973], ["Ga", 0.164, 0.3314, 0.9999], ["Ga", 0.3339, 0.6704, 0.0013], ["Ga", 0.3303, 0.1647, 0.998], ["Ga", 0.493, 0.4948, 1.0], ["Ga", 0.6616, 0.8243, 0.9982], ["Ga", 0.5018, 0.0048, 0.9981], ["Ga", 0.6662, 0.3319, 0.9995], ["Ga", 0.8298, 0.6639, 0.0016], ["Ga", 0.8291, 0.1596, 0.9973], ["N", 0.1656, 0.6682, 0.0153], ["N", 0.3342, 0.0017, 0.014], ["N", 0.1622, 0.1631, 0.013], ["N", 0.3287, 0.4996, 0.0144], ["N", 0.5017, 0.8371, 0.0134], ["N", 0.4984, 0.3303, 0.0134], ["N", 0.6612, 0.6603, 0.0146], ["N", 0.8302, 0.9951, 0.0125], ["N", 0.6689, 0.1669, 0.0135], ["N", 0.8311, 0.4973, 0.0154], ["N", 0.9984, 0.8321, 0.014], ["N", 0.9951, 0.3289, 0.0137], ["Ga", 0.1688, 0.6692, 0.0584], ["Ga", 0.3347, 0.0013, 0.0565], ["Ga", 0.1662, 0.1652, 0.0561], ["Ga", 0.3331, 0.4999, 0.057], ["Ga", 0.5018, 0.8352, 0.0564], ["Ga", 0.4993, 0.3325, 0.0564], ["Ga", 0.6653, 0.6662, 0.057], ["Ga", 0.8331, 0.999, 0.0557], ["Ga", 0.6672, 0.1664, 0.0562], ["Ga", 0.8307, 0.4994, 0.0583], ["Ga", 0.0002, 0.8342, 0.0568], ["Ga", 0.9992, 0.33, 0.0576], ["N", 0.0, 0.5, 0.071], ["N", 0.1667, 0.8333, 0.071], ["N", 0.0, 0.0, 0.071], ["N", 0.1667, 0.3333, 0.071], ["N", 0.3333, 0.6667, 0.071], ["N", 0.3333, 0.1667, 0.071], ["N", 0.5, 0.5, 0.071], ["N", 0.6667, 0.8333, 0.071], ["N", 0.5, 0.0, 0.071], ["N", 0.6667, 0.3333, 0.071], ["N", 0.8333, 0.6667, 0.071], ["N", 0.8333, 0.1667, 0.071], ["Ga", 0.0, 0.5, 0.114], ["Ga", 0.1667, 0.8333, 0.114], ["Ga", 0.0, 0.0, 0.114], ["Ga", 0.1667, 0.3333, 0.114], ["Ga", 0.3333, 0.6667, 0.114], ["Ga", 0.3333, 0.1667, 0.114], ["Ga", 0.5, 0.5, 0.114], ["Ga", 0.6667, 0.8333, 0.114], ["Ga", 0.5, 0.0, 0.114], ["Ga", 0.6667, 0.3333, 0.114], ["Ga", 0.8333, 0.6667, 0.114], ["Ga", 0.8333, 0.1667, 0.114], ["N", 0.1667, 0.6667, 0.128], ["N", 0.3333, 1.0, 0.128], ["N", 0.1667, 0.1667, 0.128], ["N", 0.3333, 0.5, 0.128], ["N", 0.5, 0.8333, 0.128], ["N", 0.5, 0.3333, 0.128], ["N", 0.6667, 0.6667, 0.128], ["N", 0.8333, 1.0, 0.128], ["N", 0.6667, 0.1667, 0.128], ["N", 0.8333, 0.5, 0.128], ["N", 0.0, 0.8333, 0.128], ["N", 1.0, 0.3333, 0.128], ["Ga", 0.1667, 0.6667, 0.171], ["Ga", 0.3333, 1.0, 0.171], ["Ga", 0.1667, 0.1667, 0.171], ["Ga", 0.3333, 0.5, 0.171], ["Ga", 0.5, 0.8333, 0.171], ["Ga", 0.5, 0.3333, 0.171], ["Ga", 0.6667, 0.6667, 0.171], ["Ga", 0.8333, 1.0, 0.171], ["Ga", 0.6667, 0.1667, 0.171], ["Ga", 0.8333, 0.5, 0.171], ["Ga", 0.0, 0.8333, 0.171], ["Ga", 1.0, 0.3333, 0.171], ["N", 0.0, 0.5, 0.185], ["N", 0.1667, 0.8333, 0.185], ["N", 0.0, 0.0, 0.185], ["N", 0.1667, 0.3333, 0.185], ["N", 0.3333, 0.6667, 0.185], ["N", 0.3333, 0.1667, 0.185], ["N", 0.5, 0.5, 0.185], ["N", 0.6667, 0.8333, 0.185], ["N", 0.5, 0.0, 0.185], ["N", 0.6667, 0.3333, 0.185], ["N", 0.8333, 0.6667, 0.185], ["N", 0.8333, 0.1667, 0.185], ["Ga", 0.0, 0.5, 0.228], ["Ga", 0.1667, 0.8333, 0.228], ["Ga", 0.0, 0.0, 0.228], ["Ga", 0.1667, 0.3333, 0.228], ["Ga", 0.3333, 0.6667, 0.228], ["Ga", 0.3333, 0.1667, 0.228], ["Ga", 0.5, 0.5, 0.228], ["Ga", 0.6667, 0.8333, 0.228], ["Ga", 0.5, 0.0, 0.228], ["Ga", 0.6667, 0.3333, 0.228], ["Ga", 0.8333, 0.6667, 0.228], ["Ga", 0.8333, 0.1667, 0.228], ["N", 0.1667, 0.6667, 0.242], ["N", 0.3333, 1.0, 0.242], ["N", 0.1667, 0.1667, 0.242], ["N", 0.3333, 0.5, 0.242], ["N", 0.5, 0.8333, 0.242], ["N", 0.5, 0.3333, 0.242], ["N", 0.6667, 0.6667, 0.242], ["N", 0.8333, 1.0, 0.242], ["N", 0.6667, 0.1667, 0.242], ["N", 0.8333, 0.5, 0.242], ["N", 0.0, 0.8333, 0.242], ["N", 1.0, 0.3333, 0.242], ["H", 0.3333, 1.0, 0.2644], ["H", 0.1667, 0.1667, 0.2644], ["H", 0.3333, 0.5, 0.2644], ["H", 0.5, 0.8333, 0.2644], ["H", 0.6667, 0.6667, 0.2644], ["H", 0.6667, 0.1667, 0.2644], ["H", 0.8333, 0.5, 0.2644], ["H", 0.0, 0.8333, 0.2644], ["H", 1.0, 0.3333, 0.2644], ["O", 0.6857, 0.3422, 0.9591], ["O", 0.1669, 0.8729, 0.7918], ["O", 0.5703, 0.3654, 0.7754], ["Ge", 0.2608, 0.0317, 0.8746], ["Y", 0.465, 0.9007, 0.7471], ["Y", 0.1413, 0.4753, 0.7386], ["O", 0.6853, 0.9339, 0.7681], ["O", 0.5284, 0.8018, 0.7145], ["Y", 0.6534, 0.6015, 0.9331], ["Y", 0.0995, 0.6187, 0.8746], ["Y", 0.0063, 0.6707, 0.8055], ["O", 0.9935, 0.0311, 0.7707], ["O", 0.9706, 0.0817, 0.8985], ["O", 0.3713, 0.0341, 0.8453], ["O", 0.8193, 0.9438, 0.7124], ["O", 0.5118, 0.0692, 0.7809], ["O", 0.2126, 0.3696, 0.9007], ["O", 0.02, 0.5045, 0.6553], ["O", 0.1759, 0.8389, 0.9605], ["Y", 0.1254, 0.1616, 0.8061], ["Y", 0.4105, 0.4135, 0.8727], ["O", 0.813, 0.473, 0.8136], ["O", 0.214, 0.1487, 0.7203], ["Ge", 0.9141, 0.6226, 0.739], ["Y", 0.5755, 0.0556, 0.8707], ["Y", 0.8745, 0.8226, 0.6823], ["O", 0.4995, 0.9961, 0.6581], ["O", 0.6591, 0.795, 0.9585], ["O", 0.9891, 0.782, 0.7197], ["O", 0.8377, 0.1593, 0.9564], ["O", 0.2323, 0.3485, 0.8371], ["Y", 0.3454, 0.8658, 0.8117], ["Y", 0.7425, 0.4206, 0.865], ["Y", 0.9307, 0.8504, 0.8653], ["Y", 0.4529, 0.6231, 0.6853], ["O", 0.4823, 0.4842, 0.6554], ["O", 0.9353, 0.6559, 0.8564], ["O", 0.6186, 0.8942, 0.8931], ["Y", 0.8832, 0.1098, 0.7451], ["Y", 0.1536, 0.1728, 0.9317], ["Ge", 0.485, 0.7311, 0.8788], ["O", 0.9624, 0.3954, 0.8611], ["O", 0.493, 0.6073, 0.9034], ["O", 0.1642, 0.8089, 0.6569], ["O", 0.989, 0.5644, 0.9177], ["O", 0.129, 0.0399, 0.8493], ["O", 0.1342, 0.8695, 0.8918], ["Y", 0.4774, 0.2077, 0.81], ["Y", 0.3818, 0.3433, 0.7482], ["O", 0.3112, 0.6523, 0.6536], ["O", 0.3231, 0.6862, 0.9616], ["Y", 0.8622, 0.3053, 0.8143], ["O", 0.199, 0.3782, 0.775], ["O", 0.5976, 0.4243, 0.9008], ["O", 0.4603, 0.6236, 0.848], ["O", 0.1814, 0.6334, 0.7059], ["Y", 0.6618, 0.269, 0.7483], ["Y", 0.3142, 0.5214, 0.9363], ["O", 0.655, 0.6394, 0.7059], ["Y", 0.9954, 0.7676, 0.9336], ["O", 0.3315, 0.9657, 0.7258], ["O", 0.5151, 0.2949, 0.7151], ["O", 0.3244, 0.712, 0.8934], ["Y", 0.6768, 0.7538, 0.7448], ["Y", 0.7953, 0.9625, 0.9298], ["Y", 0.8579, 0.3259, 0.684], ["O", 0.1808, 0.6538, 0.8274], ["O", 0.5507, 0.4008, 0.8393], ["O", 0.6644, 0.8091, 0.656], ["Y", 0.6677, 0.9767, 0.6821], ["Y", 0.6406, 0.4643, 0.6822], ["O", 0.6762, 0.1369, 0.7134], ["O", 0.3146, 0.1764, 0.6579], ["O", 0.991, 0.9816, 0.9562], ["O", 0.1536, 0.3359, 0.9598], ["Y", 0.5034, 0.2181, 0.929], ["O", 0.2954, 0.1713, 0.7816], ["O", 0.8482, 0.2679, 0.7678], ["O", 0.8345, 0.1599, 0.6559], ["O", 0.7056, 0.2439, 0.9001], ["O", 0.3241, 0.171, 0.9577], ["O", 0.5357, 0.8937, 0.837], ["O", 0.0233, 0.5844, 0.7606], ["O", 0.5149, 0.5875, 0.7777], ["Y", 0.1556, 0.9707, 0.7505], ["O", 0.3096, 0.1897, 0.8941], ["O", 0.6805, 0.319, 0.6568], ["O", 0.8159, 0.6385, 0.6556], ["O", 0.0091, 0.2878, 0.7109], ["Y", 0.6653, 0.5576, 0.804], ["O", 0.9111, 0.1327, 0.8272], ["Y", 0.3276, 0.5531, 0.8059], ["Y", 0.8524, 0.3461, 0.9343], ["Y", 0.4148, 0.0983, 0.6885], ["O", 0.3505, 0.7284, 0.7771], ["O", 0.8279, 0.642, 0.9622], ["Y", 0.1631, 0.2229, 0.6849], ["O", 0.5023, 0.0294, 0.9581], ["O", 0.0108, 0.0183, 0.6581], ["O", 0.4674, 0.4853, 0.9599], ["O", 0.8266, 0.781, 0.9078], ["O", 0.8204, 0.6619, 0.7662], ["O", 0.8154, 0.4685, 0.7172], ["O", 0.7892, 0.782, 0.8262], ["Ge", 0.1676, 0.6619, 0.6697], ["Y", 0.05, 0.2547, 0.8678], ["O", 0.6668, 0.2185, 0.8378], ["Y", 0.3461, 0.8585, 0.934], ["Y", 0.7249, 0.9294, 0.8141], ["O", 0.4076, 0.026, 0.9003], ["O", 0.3079, 0.4408, 0.7122]]}, "structure_after_r2scan": {"lattice_angstrom": [[9.567, 5.524, 0.0], [-9.567, 5.524, 0.0], [0.0, 0.0, 45.571]], "sites_fractional": [["Ga", 0.0003, 0.5004, 0.6138], ["Ga", 0.166, 0.8322, 0.6167], ["Ga", 0.0015, 0.0023, 0.618], ["Ga", 0.1668, 0.3338, 0.6065], ["Ga", 0.3342, 0.6683, 0.614], ["Ga", 0.3346, 0.1691, 0.618], ["Ga", 0.5021, 0.4971, 0.6162], ["Ga", 0.6671, 0.8274, 0.6165], ["Ga", 0.4989, 0.9996, 0.619], ["Ga", 0.6703, 0.3285, 0.6167], ["Ga", 0.8319, 0.6615, 0.6161], ["Ga", 0.8296, 0.1594, 0.6161], ["N", 0.1671, 0.667, 0.6007], ["N", 0.3325, 0.0004, 0.6033], ["N", 0.1677, 0.1663, 0.6014], ["N", 0.3357, 0.501, 0.6011], ["N", 0.5019, 0.8344, 0.6024], ["N", 0.5027, 0.3308, 0.6023], ["N", 0.6661, 0.6628, 0.6011], ["N", 0.834, 0.9962, 0.602], ["N", 0.6652, 0.1616, 0.6018], ["N", 0.8337, 0.4969, 0.6011], ["N", 0.0001, 0.8338, 0.6029], ["N", 0.997, 0.3303, 0.6012], ["Ga", 0.1668, 0.6676, 0.5584], ["Ga", 0.3339, 0.0001, 0.56], ["Ga", 0.1668, 0.1635, 0.5581], ["Ga", 0.3364, 0.5025, 0.5577], ["Ga", 0.5016, 0.8354, 0.5595], ["Ga", 0.5007, 0.3327, 0.5595], ["Ga", 0.6671, 0.6667, 0.5589], ["Ga", 0.8334, 0.9991, 0.5594], ["Ga", 0.6656, 0.1657, 0.5593], ["Ga", 0.8323, 0.4996, 0.5587], ["Ga", 0.9999, 0.8332, 0.5598], ["Ga", 0.9969, 0.3326, 0.5577], ["N", 0.0, 0.5, 0.5446], ["N", 0.1667, 0.8333, 0.5446], ["N", 0.0, 0.0, 0.5446], ["N", 0.1667, 0.3333, 0.5446], ["N", 0.3333, 0.6667, 0.5446], ["N", 0.3333, 0.1667, 0.5446], ["N", 0.5, 0.5, 0.5446], ["N", 0.6667, 0.8333, 0.5446], ["N", 0.5, 0.0, 0.5446], ["N", 0.6667, 0.3333, 0.5446], ["N", 0.8333, 0.6667, 0.5446], ["N", 0.8333, 0.1667, 0.5446], ["Ga", 0.0, 0.5, 0.5017], ["Ga", 0.1667, 0.8333, 0.5017], ["Ga", 0.0, 0.0, 0.5017], ["Ga", 0.1667, 0.3333, 0.5017], ["Ga", 0.3333, 0.6667, 0.5017], ["Ga", 0.3333, 0.1667, 0.5017], ["Ga", 0.5, 0.5, 0.5017], ["Ga", 0.6667, 0.8333, 0.5017], ["Ga", 0.5, 0.0, 0.5017], ["Ga", 0.6667, 0.3333, 0.5017], ["Ga", 0.8333, 0.6667, 0.5017], ["Ga", 0.8333, 0.1667, 0.5017], ["N", 0.1667, 0.6667, 0.4877], ["N", 0.3333, 1.0, 0.4877], ["N", 0.1667, 0.1667, 0.4877], ["N", 0.3333, 0.5, 0.4877], ["N", 0.5, 0.8333, 0.4877], ["N", 0.5, 0.3333, 0.4877], ["N", 0.6667, 0.6667, 0.4877], ["N", 0.8333, 1.0, 0.4877], ["N", 0.6667, 0.1667, 0.4877], ["N", 0.8333, 0.5, 0.4877], ["N", 0.0, 0.8333, 0.4877], ["N", 1.0, 0.3333, 0.4877], ["Ga", 0.1667, 0.6667, 0.4447], ["Ga", 0.3333, 1.0, 0.4447], ["Ga", 0.1667, 0.1667, 0.4447], ["Ga", 0.3333, 0.5, 0.4447], ["Ga", 0.5, 0.8333, 0.4447], ["Ga", 0.5, 0.3333, 0.4447], ["Ga", 0.6667, 0.6667, 0.4447], ["Ga", 0.8333, 1.0, 0.4447], ["Ga", 0.6667, 0.1667, 0.4447], ["Ga", 0.8333, 0.5, 0.4447], ["Ga", 0.0, 0.8333, 0.4447], ["Ga", 1.0, 0.3333, 0.4447], ["N", 0.0, 0.5, 0.4307], ["N", 0.1667, 0.8333, 0.4307], ["N", 0.0, 0.0, 0.4307], ["N", 0.1667, 0.3333, 0.4307], ["N", 0.3333, 0.6667, 0.4307], ["N", 0.3333, 0.1667, 0.4307], ["N", 0.5, 0.5, 0.4307], ["N", 0.6667, 0.8333, 0.4307], ["N", 0.5, 0.0, 0.4307], ["N", 0.6667, 0.3333, 0.4307], ["N", 0.8333, 0.6667, 0.4307], ["N", 0.8333, 0.1667, 0.4307], ["Ga", 0.0, 0.5, 0.3877], ["Ga", 0.1667, 0.8333, 0.3877], ["Ga", 0.0, 0.0, 0.3877], ["Ga", 0.1667, 0.3333, 0.3877], ["Ga", 0.3333, 0.6667, 0.3877], ["Ga", 0.3333, 0.1667, 0.3877], ["Ga", 0.5, 0.5, 0.3877], ["Ga", 0.6667, 0.8333, 0.3877], ["Ga", 0.5, 0.0, 0.3877], ["Ga", 0.6667, 0.3333, 0.3877], ["Ga", 0.8333, 0.6667, 0.3877], ["Ga", 0.8333, 0.1667, 0.3877], ["N", 0.1667, 0.6667, 0.3737], ["N", 0.3333, 1.0, 0.3737], ["N", 0.1667, 0.1667, 0.3737], ["N", 0.3333, 0.5, 0.3737], ["N", 0.5, 0.8333, 0.3737], ["N", 0.5, 0.3333, 0.3737], ["N", 0.6667, 0.6667, 0.3737], ["N", 0.8333, 1.0, 0.3737], ["N", 0.6667, 0.1667, 0.3737], ["N", 0.8333, 0.5, 0.3737], ["N", 0.0, 0.8333, 0.3737], ["N", 1.0, 0.3333, 0.3737], ["H", 0.3333, 1.0, 0.3513], ["H", 0.1667, 0.1667, 0.3513], ["H", 0.3333, 0.5, 0.3513], ["H", 0.5, 0.8333, 0.3513], ["H", 0.6667, 0.6667, 0.3513], ["H", 0.6667, 0.1667, 0.3513], ["H", 0.8333, 0.5, 0.3513], ["H", 0.0, 0.8333, 0.3513], ["H", 1.0, 0.3333, 0.3513], ["Ga", 0.0014, 0.503, 0.0093], ["Ga", 0.1693, 0.8392, 0.0004], ["Ga", 0.9985, 0.9985, 0.9974], ["Ga", 0.1663, 0.336, 0.9997], ["Ga", 0.336, 0.6743, 0.0009], ["Ga", 0.3317, 0.1674, 0.9981], ["Ga", 0.4955, 0.4979, 0.9992], ["Ga", 0.664, 0.8284, 0.9982], ["Ga", 0.5035, 0.008, 0.9983], ["Ga", 0.668, 0.3345, 0.9999], ["Ga", 0.8317, 0.6668, 0.0009], ["Ga", 0.831, 0.1632, 0.9976], ["N", 0.1678, 0.6712, 0.0151], ["N", 0.3354, 0.0043, 0.0141], ["N", 0.1642, 0.1671, 0.013], ["N", 0.3318, 0.5036, 0.0141], ["N", 0.5036, 0.8399, 0.0135], ["N", 0.4999, 0.3333, 0.0134], ["N", 0.6632, 0.6632, 0.0143], ["N", 0.8324, 0.9984, 0.0126], ["N", 0.6707, 0.1698, 0.0138], ["N", 0.8329, 0.5009, 0.0153], ["N", 0.0, 0.8349, 0.0138], ["N", 0.9972, 0.3321, 0.0139], ["Ga", 0.1693, 0.6698, 0.0582], ["Ga", 0.3347, 0.0017, 0.0565], ["Ga", 0.1663, 0.1657, 0.056], ["Ga", 0.3336, 0.5004, 0.0567], ["Ga", 0.5019, 0.8356, 0.0563], ["Ga", 0.4994, 0.3331, 0.0562], ["Ga", 0.6654, 0.6664, 0.0566], ["Ga", 0.8333, 0.9993, 0.0557], ["Ga", 0.6671, 0.1665, 0.0563], ["Ga", 0.8307, 0.4999, 0.0582], ["Ga", 0.0002, 0.8345, 0.0565], ["Ga", 0.9993, 0.3301, 0.0575], ["N", 0.0, 0.5, 0.071], ["N", 0.1667, 0.8333, 0.071], ["N", 0.0, 0.0, 0.071], ["N", 0.1667, 0.3333, 0.071], ["N", 0.3333, 0.6667, 0.071], ["N", 0.3333, 0.1667, 0.071], ["N", 0.5, 0.5, 0.071], ["N", 0.6667, 0.8333, 0.071], ["N", 0.5, 0.0, 0.071], ["N", 0.6667, 0.3333, 0.071], ["N", 0.8333, 0.6667, 0.071], ["N", 0.8333, 0.1667, 0.071], ["Ga", 0.0, 0.5, 0.114], ["Ga", 0.1667, 0.8333, 0.114], ["Ga", 0.0, 0.0, 0.114], ["Ga", 0.1667, 0.3333, 0.114], ["Ga", 0.3333, 0.6667, 0.114], ["Ga", 0.3333, 0.1667, 0.114], ["Ga", 0.5, 0.5, 0.114], ["Ga", 0.6667, 0.8333, 0.114], ["Ga", 0.5, 0.0, 0.114], ["Ga", 0.6667, 0.3333, 0.114], ["Ga", 0.8333, 0.6667, 0.114], ["Ga", 0.8333, 0.1667, 0.114], ["N", 0.1667, 0.6667, 0.128], ["N", 0.3333, 1.0, 0.128], ["N", 0.1667, 0.1667, 0.128], ["N", 0.3333, 0.5, 0.128], ["N", 0.5, 0.8333, 0.128], ["N", 0.5, 0.3333, 0.128], ["N", 0.6667, 0.6667, 0.128], ["N", 0.8333, 1.0, 0.128], ["N", 0.6667, 0.1667, 0.128], ["N", 0.8333, 0.5, 0.128], ["N", 0.0, 0.8333, 0.128], ["N", 1.0, 0.3333, 0.128], ["Ga", 0.1667, 0.6667, 0.171], ["Ga", 0.3333, 1.0, 0.171], ["Ga", 0.1667, 0.1667, 0.171], ["Ga", 0.3333, 0.5, 0.171], ["Ga", 0.5, 0.8333, 0.171], ["Ga", 0.5, 0.3333, 0.171], ["Ga", 0.6667, 0.6667, 0.171], ["Ga", 0.8333, 1.0, 0.171], ["Ga", 0.6667, 0.1667, 0.171], ["Ga", 0.8333, 0.5, 0.171], ["Ga", 0.0, 0.8333, 0.171], ["Ga", 1.0, 0.3333, 0.171], ["N", 0.0, 0.5, 0.185], ["N", 0.1667, 0.8333, 0.185], ["N", 0.0, 0.0, 0.185], ["N", 0.1667, 0.3333, 0.185], ["N", 0.3333, 0.6667, 0.185], ["N", 0.3333, 0.1667, 0.185], ["N", 0.5, 0.5, 0.185], ["N", 0.6667, 0.8333, 0.185], ["N", 0.5, 0.0, 0.185], ["N", 0.6667, 0.3333, 0.185], ["N", 0.8333, 0.6667, 0.185], ["N", 0.8333, 0.1667, 0.185], ["Ga", 0.0, 0.5, 0.228], ["Ga", 0.1667, 0.8333, 0.228], ["Ga", 0.0, 0.0, 0.228], ["Ga", 0.1667, 0.3333, 0.228], ["Ga", 0.3333, 0.6667, 0.228], ["Ga", 0.3333, 0.1667, 0.228], ["Ga", 0.5, 0.5, 0.228], ["Ga", 0.6667, 0.8333, 0.228], ["Ga", 0.5, 0.0, 0.228], ["Ga", 0.6667, 0.3333, 0.228], ["Ga", 0.8333, 0.6667, 0.228], ["Ga", 0.8333, 0.1667, 0.228], ["N", 0.1667, 0.6667, 0.242], ["N", 0.3333, 1.0, 0.242], ["N", 0.1667, 0.1667, 0.242], ["N", 0.3333, 0.5, 0.242], ["N", 0.5, 0.8333, 0.242], ["N", 0.5, 0.3333, 0.242], ["N", 0.6667, 0.6667, 0.242], ["N", 0.8333, 1.0, 0.242], ["N", 0.6667, 0.1667, 0.242], ["N", 0.8333, 0.5, 0.242], ["N", 0.0, 0.8333, 0.242], ["N", 1.0, 0.3333, 0.242], ["H", 0.3333, 1.0, 0.2644], ["H", 0.1667, 0.1667, 0.2644], ["H", 0.3333, 0.5, 0.2644], ["H", 0.5, 0.8333, 0.2644], ["H", 0.6667, 0.6667, 0.2644], ["H", 0.6667, 0.1667, 0.2644], ["H", 0.8333, 0.5, 0.2644], ["H", 0.0, 0.8333, 0.2644], ["H", 1.0, 0.3333, 0.2644], ["O", 0.6916, 0.3483, 0.9599], ["O", 0.1732, 0.8818, 0.7938], ["O", 0.5805, 0.377, 0.7752], ["Ge", 0.2672, 0.0496, 0.8751], ["Y", 0.4887, 0.9204, 0.7498], ["Y", 0.1286, 0.4629, 0.7395], ["O", 0.7012, 0.9419, 0.7699], ["O", 0.5325, 0.8056, 0.7163], ["Y", 0.6585, 0.6178, 0.9318], ["Y", 0.1042, 0.6168, 0.8743], ["Y", 0.0098, 0.6758, 0.8054], ["O", 0.0153, 0.049, 0.7677], ["O", 0.9771, 0.0942, 0.8992], ["O", 0.38, 0.0507, 0.8464], ["O", 0.8209, 0.9449, 0.7126], ["O", 0.5479, 0.0975, 0.7816], ["O", 0.2152, 0.3849, 0.8999], ["O", 0.0225, 0.5022, 0.6545], ["O", 0.1781, 0.8432, 0.9604], ["Y", 0.1358, 0.1742, 0.8046], ["Y", 0.4195, 0.4311, 0.8721], ["O", 0.8174, 0.4761, 0.8135], ["O", 0.2378, 0.1494, 0.7183], ["Ge", 0.9289, 0.6339, 0.7387], ["Y", 0.5813, 0.0706, 0.8736], ["Y", 0.8798, 0.8291, 0.6825], ["O", 0.5003, 0.0046, 0.6593], ["O", 0.6649, 0.8046, 0.9586], ["O", 0.9985, 0.7923, 0.7195], ["O", 0.8427, 0.167, 0.9569], ["O", 0.2422, 0.3605, 0.8362], ["Y", 0.3442, 0.8708, 0.8153], ["Y", 0.7493, 0.4305, 0.8652], ["Y", 0.9408, 0.8607, 0.8649], ["Y", 0.4577, 0.6256, 0.6867], ["O", 0.4885, 0.4894, 0.6559], ["O", 0.9443, 0.6638, 0.8566], ["O", 0.6252, 0.9095, 0.8953], ["Y", 0.886, 0.1135, 0.7448], ["Y", 0.157, 0.1836, 0.932], ["Ge", 0.4935, 0.7533, 0.8762], ["O", 0.9682, 0.3977, 0.8598], ["O", 0.4978, 0.6254, 0.9022], ["O", 0.1646, 0.8065, 0.6573], ["O", 0.9946, 0.5714, 0.9173], ["O", 0.1353, 0.0576, 0.8497], ["O", 0.1395, 0.8876, 0.892], ["Y", 0.4915, 0.2201, 0.8103], ["Y", 0.3939, 0.3516, 0.7483], ["O", 0.3156, 0.6555, 0.6547], ["O", 0.3272, 0.6945, 0.9612], ["Y", 0.8666, 0.3079, 0.8146], ["O", 0.214, 0.3872, 0.7746], ["O", 0.6033, 0.4385, 0.9007], ["O", 0.474, 0.6351, 0.8467], ["O", 0.1651, 0.6194, 0.7061], ["Y", 0.6813, 0.2871, 0.7488], ["Y", 0.3217, 0.5328, 0.9356], ["O", 0.658, 0.6405, 0.7067], ["Y", 0.0004, 0.7762, 0.9329], ["O", 0.3433, 0.9687, 0.7286], ["O", 0.5305, 0.2997, 0.7155], ["O", 0.3311, 0.7308, 0.8913], ["Y", 0.686, 0.76, 0.7452], ["Y", 0.8015, 0.9734, 0.9298], ["Y", 0.8645, 0.3274, 0.684], ["O", 0.1845, 0.658, 0.8271], ["O", 0.5605, 0.4116, 0.8394], ["O", 0.6666, 0.8138, 0.6567], ["Y", 0.6668, 0.9792, 0.6831], ["Y", 0.6481, 0.4688, 0.6821], ["O", 0.6964, 0.1423, 0.7163], ["O", 0.3197, 0.1828, 0.6576], ["O", 0.9968, 0.9905, 0.9564], ["O", 0.1595, 0.348, 0.9597], ["Y", 0.5083, 0.2363, 0.9297], ["O", 0.3075, 0.1786, 0.7816], ["O", 0.8853, 0.2971, 0.7664], ["O", 0.8327, 0.1586, 0.6561], ["O", 0.7113, 0.2593, 0.9011], ["O", 0.3261, 0.1784, 0.958], ["O", 0.5313, 0.8906, 0.8429], ["O", 0.0403, 0.6013, 0.7608], ["O", 0.5238, 0.5944, 0.7771], ["Y", 0.167, 0.9777, 0.7513], ["O", 0.3141, 0.2075, 0.8944], ["O", 0.6928, 0.3276, 0.6567], ["O", 0.8206, 0.6449, 0.6557], ["O", 0.0148, 0.2825, 0.7098], ["Y", 0.6732, 0.5669, 0.8041], ["O", 0.9119, 0.1332, 0.8265], ["Y", 0.3383, 0.5633, 0.8056], ["Y", 0.8588, 0.3546, 0.9349], ["Y", 0.4067, 0.1009, 0.6908], ["O", 0.3854, 0.7594, 0.7821], ["O", 0.8314, 0.6507, 0.9614], ["Y", 0.1718, 0.2275, 0.6854], ["O", 0.5053, 0.0353, 0.9586], ["O", 0.0159, 0.0226, 0.658], ["O", 0.4737, 0.4917, 0.959], ["O", 0.8344, 0.7942, 0.9071], ["O", 0.8323, 0.6685, 0.7662], ["O", 0.829, 0.4786, 0.7173], ["O", 0.7963, 0.7912, 0.8261], ["Ge", 0.1668, 0.6583, 0.6699], ["Y", 0.0596, 0.2582, 0.8669], ["O", 0.6733, 0.2242, 0.839], ["Y", 0.3511, 0.8691, 0.9336], ["Y", 0.7207, 0.9301, 0.8161], ["O", 0.4117, 0.0441, 0.9016], ["O", 0.3107, 0.4398, 0.7122]]}, "definitions": "The barrier for holes is the channel's valence edge less the insulator's, and that for electrons is the insulator's conduction edge less the channel's. By our own rule, the glass's valence edge passes over one filled level for every 20 anions, which in oxides usually puts it 0.2 to 0.7 eV under the highest, and with nitrogen can put it further. Its conduction edge passes over up to as many empty levels that are spread over fewer than ten atoms.", "run_times": ["r²SCAN and HSE06 on the channel's crystal (4 atoms): 11 s on 16 vCPUs (Intel Xeon).", "melt, quench and vibrations of the glass with PET-MAD, 6 runs (102 atoms): 1,871 to 2,414 s each on 4 vCPUs (AMD EPYC).", "r²SCAN relaxation of the glass in the DFT code, 6 runs (102 atoms): 98 to 624 s each on 16 vCPUs (AMD EPYC, Intel Xeon).", "levels of the glass in the DFT code, once with HSE06 and twice with dielectric-dependent PBE0, 6 runs (102 atoms): 243 to 531 s each on 16 vCPUs (AMD EPYC, Intel Xeon).", "melt and quench of the insulator on the channel with PET-MAD, 10 runs (279 atoms): 704 to 1,268 s each on 16 vCPUs (AMD EPYC, Intel Xeon).", "r²SCAN relaxation of the stack in the DFT code, 10 runs (369 atoms): 360 to 1,029 s each on 16 vCPUs (Intel Xeon)."]}